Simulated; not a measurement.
{"formula": "Hf3Ti2Sn", "space_group": "Cmmm", "property": "relaxed structure and formation energy", "method": {"name": "r²SCAN", "program": "dft", "known_error": "On alloys and other crystals with few anions or none in our tests, it missed measured formation enthalpies by 0.05 eV per atom and volumes by 1.5% on average. Its competing phases and elements may have used any of our builds. Put on one zero, their energies agreed within 0.13 meV per atom in nine of ten, but about one magnetic run in fifty ended in another state."}, "notes": ["A learned potential took the relaxation's first steps, and DFT finished it. No distortion of lower symmetry was looked for, except any that an order of spins or orbitals brings, so the crystal may be unstable against one.", "The values with spin–orbit coupling rest on a further run, with no atom moved and the spins started along c. All the others leave it out.", "The hull is built from a list of measured and predicted phases of these elements, in the same method. Most of those were relaxed by a learned potential and then loosely by DFT, which in a few left the potential's cell as it was.", "In our tests the cohesive energies of 22 transition metals missed by 0.4 eV per atom on average, and a compound carries its elements' errors in proportion.", "The states at the Fermi level are averaged over about 0.1 eV.", "A label such as Hf1 counts that element's sites, in the structure's order.", "The formation energy is relative to hcp Hf, ω-Ti (lower in r²SCAN than its usual form) and grey Sn.", "Our list of phases has no other structure of this formula, so none was compared.", "r²SCAN puts grey tin, the reference for Sn, about 0.1 eV per atom too far below white tin, the metal (against the real difference in Mehl et al., arXiv:2010.07168). So a metal's formation energy can be about 0.1 eV too high for each Sn atom, as our fit to measured intermetallics also finds, with a wide scatter. That changes its energy above the hull only where elemental Sn is a competing phase.", "r²SCAN can give a metal moments that are too large, or that the real one lacks, and can choose the wrong order."], "structure": {"cell": {"a": 4.31, "b": 13.885, "c": 4.11}, "sites": [["Hf", "2a", 0, 0, 0], ["Hf", "4i", 0, 0.3314, 0], ["Ti", "4j", 0, 0.1739, 0.5], ["Sn", "2c", 0.5, 0, 0.5]], "relaxed_in": "r²SCAN", "before_relaxation": {"source": "a calculated one from the Alexandria database", "space_group": "Cmmm", "cell": {"a": 4.266, "b": 13.779, "c": 4.182}, "sites": [["Hf", "2a", 0, 0, 0], ["Hf", "4i", 0, 0.3304, 0], ["Ti", "4j", 0, 0.1757, 0.5], ["Sn", "2c", 0.5, 0, 0.5]]}}, "values": {"formation_energy_eV_per_atom": -0.172, "energy_above_hull_meV_per_atom": 50, "cohesive_energy_eV_per_atom": 5.46, "band_gap_eV": 0.0, "states_at_fermi_level_per_eV_per_atom": 0.54, "unenhanced_sommerfeld_coefficient_mJ_per_K2_per_mol_of_atoms": 1.27, "density_g_per_cm3": 10.13, "volume_Å3_per_atom": 20.5, "magnetic_order": "antiferromagnetic", "kind_of_order_is_decided_in_this_method": true, "net_moment_μB_per_formula_unit": 0.0, "formation_energy_with_spin_orbit_eV_per_atom": -0.176, "band_gap_with_spin_orbit_eV": 0.0, "states_at_fermi_level_with_spin_orbit_per_eV_per_atom": 0.52, "dimensions_of_bonding": 3, "is_polar": false, "nearest_neighbours_Å": {"Hf–Sn": 2.98, "Hf–Ti": 2.98}, "neighbours": {"Hf1": "4 Sn at 2.98 Å, 4 Ti at 3.17 Å and 4 Hf at 3.18 Å [cuboctahedron]", "Hf2": "6 Ti (4 at 2.98 and 2 at 3.00 Å), 2 Sn at 3.12 Å and 4 Hf (2 at 3.12 and 2 at 3.18 Å) [cuboctahedron]", "Ti": "8 Hf (4 at 2.98, 2 at 3.00 and 2 at 3.17 Å), 2 Ti at 3.02 Å and 2 Sn at 3.24 Å [cuboctahedron]", "Sn": "8 Hf (4 at 2.98 and 4 at 3.12 Å) and 4 Ti at 3.24 Å [cuboctahedron]"}, "lowest_mixture_of_other_formulas": [{"formula": "Hf", "share_of_atoms": 0.429}, {"formula": "Ti3Sn", "space_group": "Pm-3n", "share_of_atoms": 0.381, "formation_energy_eV_per_atom": -0.344, "structure_is_by_analogy": true}, {"formula": "Hf3Ti2Sn3", "space_group": "P6_3/mcm", "share_of_atoms": 0.191, "formation_energy_eV_per_atom": -0.482, "structure_is_by_analogy": true}], "energy_above_that_mixture_meV_per_atom": 50}, "run_times": {"relaxation_and_ground_state": ["The learned potential PET-MAD, first guess at the structure, which DFT may not use (6 atoms): 11 s on 4 vCPUs (Intel Xeon).", "r²SCAN single point, 15 runs: from 15 s (6 atoms, 72 k-points, spin-polarised) to 78 s (12 atoms, 144 k-points, spin-polarised, light settings) on 4 vCPUs (Intel Xeon), summing to 10 min.", "r²SCAN single point (12 atoms, 384 k-points, spin-polarised): 80 s on 16 vCPUs (Intel Xeon).", "r²SCAN relaxation, 2 runs (6 atoms): 37 s (336 k-points, 5 steps) and 44 s (288 k-points, 7 steps) on 4 vCPUs (Intel Xeon).", "r²SCAN relaxation (12 atoms, 162 k-points, spin-polarised, 5 steps): 45 s on 16 vCPUs (Intel Xeon).", "r²SCAN single point with band energies (12 atoms, 384 k-points, bands at 168 k-points, spin-polarised): 31 s on 16 vCPUs (AMD EPYC).", "r²SCAN single point with density of states (12 atoms, 96 k-points, 768-point k-mesh for the density of states, spin-polarised): 17 s on 16 vCPUs (AMD EPYC).", "r²SCAN+SOC single point with density of states (12 atoms, 96 k-points, 768-point k-mesh for the density of states): 2.8 min on 16 vCPUs (Intel Xeon).", "Together these used 2.3 vCPU-hours."]}}